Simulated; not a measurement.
{"formula": "CaAlSiN3", "space_group": "Cc", "property": "an insulator's quasiparticle gap, as photoemission measures it", "method": {"name": "G₀W₀, starting from the crystal as relaxed in r²SCAN", "program": "dft", "settings": {"start": "HSE06"}, "as_run": ["G₀W₀ from HSE06, by the DFT code, on the structure that r²SCAN relaxed in the DFT code, with the screening's full dependence on frequency and without spin–orbit coupling or phonons."], "by_quantity": ["band gap, least direct gap: G₀W₀ from HSE06"], "in_general": "One step of many-body perturbation theory corrects a starting functional's band edges for screened exchange and correlation. Excitons, phonons and spin–orbit coupling, which usually lower absorption edges, are left out. Started from r²SCAN it averaged 0.1 eV above 24 simple solids' measured gaps, and started from HSE06 0.3, scattering by 0.2. From r²SCAN, shallow filled d levels left gaps too narrow, by 1.4 eV in CuCl and 0.5 in ZnO, probably partly because our basis is incomplete. The DFT code calculates the quasiparticle levels. Our own scripts extrapolate them in plane waves and k-points, interpolate the corrections onto the crystal's denser bands, and for heavy atoms may estimate spin–orbit coupling from its effect in r²SCAN.", "caveats": ["Those differ slightly, which adds to the error of any difference between the runs, and can by itself fail a check.", "Al and Si are usually mixed on one site. Here they are ordered, in Cc."]}, "notes": ["G₀W₀ from HSE06, by the DFT code, on the structure that r²SCAN relaxed in the DFT code, with the screening's full dependence on frequency and without spin–orbit coupling or phonons."], "caution": "Some of these results are doubtful; see the notes after them.", "values": {"band_gap_by_G₀W₀_from_HSE06_in_eV": 5.91, "least_direct_gap_by_G₀W₀_from_HSE06_in_eV": 5.95, "excess_of_the_least_direct_gap_over_the_band_gap_by_G₀W₀_from_HSE06_in_eV": 0.04}, "structure": {"cell": {"a": 9.85, "b": 5.648, "c": 5.041, "beta": 90.12}, "sites": [["Ca", "4a", 0, 0.1874, 0], ["Al", "4a", 0.1765, 0.3407, 0.4675], ["Si", "4a", 0.3278, 0.1569, 0.9725], ["N", "4a", -0.0051, 0.2535, 0.5072], ["N", "4a", 0.2164, 0.3604, 0.1046], ["N", "4a", 0.2921, 0.1157, 0.6307]], "relaxed_in": "r²SCAN", "starting_structure": "a guess, made by putting its elements into the structure of NaSi2N3 from the Materials Project"}, "notes_on_the_results": {"notes": ["Band gap by G₀W₀: 5.91 eV, indirect, from a point near k = (0, 0, 0.17) to Γ. At their nearest, the two edges' k-points lie 0.21 Å⁻¹ apart. The least direct gap is 5.95 eV, at Γ. Here k is in the reciprocal axes of the conventional cell.", "In HSE06, G₀W₀'s two edge states lie 4.73 eV apart. With bare exact exchange in place of HSE06's exchange and correlation they would lie 12.5 eV apart, so screening takes back 6.6 eV. The quasiparticles' weights Z are 0.81 at the top and 0.84 at the bottom.", "Convergence: 48 k-points, with the screening and the empty bands cut off at 100 eV, give an unconverged 5.57 eV. Extrapolating the mesh, from 18 and 48 points, changes that by 0.00 eV. Extrapolating the basis, by runs with harder PAW files and cutoffs of up to 260 eV on a coarser mesh, from r²SCAN, and by a remainder that is fitted to higher cutoffs in small cells, changes it by +0.34 eV. An edge lies between the mesh's points, where the correction is interpolated. The numerical error is about ±0.07 eV, mostly from the basis."], "on_the_method": {"caveats": ["An edge lies between the mesh's points, where the correction is interpolated. The numerical error is about ±0.07 eV, mostly from the basis."], "uncertainty_of_the_calculation": {"band gap": "0.07 eV"}}}, "run_times": {"this_calculation": ["G₀W₀@HSE06 quasiparticle energies with their ground state (12 atoms, 18 k-points, 350 bands, 100 eV screening cutoff): 51 s on 4 vCPUs (AMD EPYC).", "G₀W₀@HSE06 quasiparticle energies with their ground state (12 atoms, 48 k-points, 350 bands, 100 eV screening cutoff): 49 s on 16 vCPUs (AMD EPYC).", "G₀W₀@r²SCAN quasiparticle energies with their ground state (12 atoms, 6 k-points, 350 bands, 100 eV screening cutoff): 11 s on 4 vCPUs (AMD EPYC).", "G₀W₀@r²SCAN quasiparticle energies with their ground state, 2 runs (12 atoms, 6 k-points): 68 s (383 bands, 105 eV screening cutoff) and 2.4 min (715 bands, 165 eV screening cutoff) on 4 vCPUs (AMD EPYC).", "G₀W₀@r²SCAN quasiparticle energies with their ground state (12 atoms, 6 k-points, 1,375 bands, 260 eV screening cutoff): 4.0 min on 16 vCPUs (AMD EPYC).", "r²SCAN single point with band energies (12 atoms, 72 k-points, bands at 15 k-points): 6 s on 4 vCPUs (AMD EPYC).", "Together these used 96 vCPU-minutes."]}}